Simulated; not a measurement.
{"formula": "SrAl2As2", "space_group": "P2/m", "property": "refractive index and optical absorption", "method": {"name": "r²SCAN by independent particles, moved to HSE06's gap, without excitons, local fields, phonons or spin–orbit coupling", "program": "dft", "known_error": "In our tests on 54 crystals with direct gaps over 1.2 eV, it missed the refractive index measured below the gap by 3% on average, while Abbe numbers were about a quarter too high, and absorption near the edge was often only half the measured."}, "notes": ["The onsets share the error of HSE06's gap. In our tests on 150 semiconductors to which it gave 1 to 4 eV, HSE06 missed the measured gap by 0.3 eV on average, and was up to about 1 eV too narrow in ionic ones.", "Coordinates of k are in the reciprocal axes of the conventional cell."], "caution": "Some of these results are doubtful; see the notes after them.", "values": {"refractive_index_at_long_wavelengths": 3.09, "electronic_permittivity": 9.53, "refractive_index_at_589_nm": 3.66, "refractive_index_at_589_nm_by_polarisation": {"along b": 3.57, "at 27° from c": 3.63, "at 20° from a": 3.79}, "birefringence_at_long_wavelengths": 0.032, "birefringence_at_589_nm": 0.225, "abbe_number": null, "onset_of_direct_absorption_at_1_per_μm_eV": 1.94, "onset_above_band_gap_eV": 0.92, "onset_of_direct_absorption_at_10_per_μm_eV": 2.52, "direct_absorption_at_589_nm_per_μm": 2.2, "efficiency_of_an_ideal_solar_cell_0.5_μm_thick_by_direct_absorption_percent": 13.7}, "structure": {"cell": {"a": 9.741, "b": 4.044, "c": 12.623, "beta": 96.69}, "sites": [["Sr", "1a", 0, 0, 0], ["Sr", "1g", 0.5, 0, 0.5], ["Sr", "2n", 0.1953, 0.5, 0.2789], ["Al", "2m", 0.1128, 0, 0.5671], ["Al", "2m", 0.3961, 0, 0.0559], ["Al", "2n", 0.1991, 0.5, 0.8272], ["Al", "2n", 0.4028, 0.5, 0.7218], ["As", "2m", 0.0564, 0, 0.7595], ["As", "2m", 0.4416, 0, 0.2563], ["As", "2n", 0.2404, 0.5, 0.0269], ["As", "2n", 0.2629, 0.5, 0.538]], "relaxed_in": "r²SCAN", "starting_structure": "a guess, made by putting other elements into another crystal's structure, and relaxing or resizing it with learned potentials"}, "ground_state": {"method": "r²SCAN", "program": "dft", "energy_above_hull_meV_per_atom": 41, "magnetic_order": "none"}, "notes_on_the_results": {"notes": ["Every transition is moved up by 0.26 eV, which makes the least direct gap 1.28 eV, as in HSE06. The band gap in HSE06 is 1.03 eV, and without phonons nothing is absorbed between the two.", "The transition across r²SCAN's least direct gap, at the zone-boundary point k = (0.5, 0, −0.5), is weak: its Kane energy 2|p|²/m is 0.10 eV, as a mean over polarisations. The first transition at that point whose mean Kane energy is 1 eV or more lies 1.27 eV higher.", "Direct absorption that is under 1 per μm, but can still matter in a thick piece, begins at the least direct gap of 1.28 eV.", "Some polarisation reaches 1 per μm at 1.54 eV, and at 2.15 eV all of them do, a spread of 0.61 eV. The first polarisation lies at 15° from a and the last along b, 90° apart.", "Up to 8 eV, the mean ε₂, smoothed, has a peak of 18 at 4.2 eV.", "Light of 589 nm lies above the direct gap, so the index there is the real part of a complex one, which we haven't tested and which can change fast with the wavelength. The mean index rises by 0.5564 from 656 to 486 nm, for an Abbe number of 4.8, which doesn't count, since the crystal absorbs at or near those wavelengths.", "Sunlight (AM1.5G) offers 46.8 mA/cm² above the band gap of 1.03 eV, of which a film 500 nm thick on a mirror, with no reflection at its front, absorbs 20.9 by direct transitions. With only the radiative loss of a perfect absorber with that gap, a film's efficiency would be 13.7%.", "The remaining notes are on the crystal's structure and ground state.", "At its size, the gap in r²SCAN is typically 20 to 40% too narrow, by our tests, and can be under half the real one."]}, "run_times": {"this_property": ["HSE06 single point with band energies (20 atoms, 36 k-points, bands at 6 k-points): 42 s on 32 vCPUs (AMD EPYC).", "r²SCAN single point with independent-particle optics, 2 runs (20 atoms, 72 k-points): 21 s (1 k-point for the optics, 50 empty bands) and 7.8 min (110 empty bands) on 16 vCPUs (AMD EPYC).", "Together these used 2.5 vCPU-hours."]}}